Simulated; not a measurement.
{"formula": "Ba4La3F17", "space_group": "P1", "property": "point defect", "of": {"defect": "Dy on La's site", "site": ["La", "1a", 0.1969, 0.8938, 0.3498]}, "method": {"name": "r²SCAN supercell at one k-point, searched from several starting structures in PBEsol, corrected for its size, and set against HSE06's band edges, with the 4f electrons of Dy held in the core, as many as Dy³⁺ has", "program": "VASP 6.6.1, with our DFT code for the band edges and the permittivity, and pydefect 0.10.1 for the correction", "known_error": "This sort of defect wasn't checked systematically, but donors' levels deeper than 0.1 eV were 0.4 eV from measured ones on average, and anion vacancies' 0.6 eV; any level at which the 4f shell of Dy gains or loses an electron is missing, and so is any charge that needs one; formation energies were 0.5 eV off for Schottky and Frenkel pairs, nearly all in halides, and a like calculation of neutral oxygen vacancies was 0.8 eV off."}, "notes": ["An electron that might trap itself beside it wasn't sought. Only the nearest neighbours are listed, so longer bonds may be left out.", "The remaining notes are on the crystal's structure and ground state.", "The gap of a halide in r²SCAN is typically 25 to 35% too narrow, by our tests."], "caution": "Some of these results are doubtful; see the notes after them.", "structure": {"cell": {"a": 9.575, "b": 9.58, "c": 9.618, "alpha": 73.19, "beta": 72.69, "gamma": 72.92}, "sites": [["Ba", "1a", 0, 0, 0], ["Ba", "1a", 0.0385, 0.6337, 0.7905], ["Ba", "1a", 0.4296, 0.8388, 0.6953], ["Ba", "1a", 0.4717, 0.473, 0.4725], ["Ba", "1a", 0.6248, 0.7884, 0.0478], ["Ba", "1a", 0.6755, 0.4254, 0.8497], ["Ba", "1a", 0.7802, 0.0441, 0.6344], ["Ba", "1a", 0.8422, 0.6804, 0.425], ["La", "1a", 0.1157, 0.2763, 0.5822], ["La", "1a", 0.1969, 0.8938, 0.3498], ["La", "1a", 0.2624, 0.5638, 0.1227], ["La", "1a", 0.3387, 0.2129, 0.9074], ["La", "1a", 0.5791, 0.1249, 0.2713], ["La", "1a", 0.9097, 0.3534, 0.1942], ["F", "1a", 0.0092, 0.5758, 0.116], ["F", "1a", 0.0648, 0.2899, 0.9604], ["F", "1a", 0.0849, 0.7787, 0.2252], ["F", "1a", 0.1178, 0.0472, 0.5296], ["F", "1a", 0.1815, 0.4914, 0.3946], ["F", "1a", 0.1888, 0.762, 0.9057], ["F", "1a", 0.2053, 0.3045, 0.1642], ["F", "1a", 0.2261, 0.0891, 0.7778], ["F", "1a", 0.2441, 0.3903, 0.6911], ["F", "1a", 0.2735, 0.992, 0.0828], ["F", "1a", 0.2805, 0.7198, 0.5664], ["F", "1a", 0.3502, 0.4618, 0.9009], ["F", "1a", 0.3792, 0.6889, 0.2481], ["F", "1a", 0.3842, 0.199, 0.4781], ["F", "1a", 0.4348, 0.9413, 0.3254], ["F", "1a", 0.4749, 0.6575, 0.9536], ["F", "1a", 0.4844, 0.3915, 0.19], ["F", "1a", 0.518, -0.0018, 0.8255], ["F", "1a", 0.541, 0.149, 0.03], ["F", "1a", 0.5613, 0.2816, 0.7122], ["F", "1a", 0.5984, 0.5975, 0.5995], ["F", "1a", 0.6526, 0.9442, 0.4826], ["F", "1a", 0.6977, 0.2483, 0.3842], ["F", "1a", 0.7101, 0.566, 0.2821], ["F", "1a", 0.7242, 0.748, 0.7438], ["F", "1a", 0.7579, 0.9072, 0.1907], ["F", "1a", 0.7814, 0.2275, 0.0888], ["F", "1a", 0.8076, 0.5287, 0.9924], ["F", "1a", 0.8703, 0.8792, 0.8751], ["F", "1a", 0.8996, 0.1917, 0.7596], ["F", "1a", 0.9351, 0.4864, 0.6631], ["F", "1a", 0.9318, 0.3595, 0.4335], ["F", "1a", 0.9867, 0.0822, 0.2741], ["F", "1a", 0.9857, 0.8138, 0.5294]], "relaxed_in": "r²SCAN", "starting_structure": "a guess, made by putting other elements into another crystal's structure, and relaxing or resizing it with learned potentials"}, "values": {"stable_charges": null, "transition_levels": null, "formation_energy_with_fermi_level_at_valence_band_top_eV": null, "formation_energy_with_fermi_level_in_mid_gap_eV": null}, "ground_state": {"method": "r²SCAN", "program": "our DFT code", "energy_above_hull_meV_per_atom": 0, "magnetic_order": "none"}, "notes_on_the_results": {"notes": ["Charges from +2 to −4 were calculated, in a supercell of 48 atoms whose images lie 9.6 Å apart. There, at one mean-value k-point, away from Γ, VASP relaxed 26 defect structures with PBEsol, and then, with r²SCAN, the best at each charge that the defect held. A relaxation stops, often at its first step in the second functional, once it is predicted to gain under 4 meV more in the first or 8 meV in the second, and that gain is counted. One that runs out of steps may have up to 50 meV left. The size correction (after Kumagai and Oba) uses a static permittivity of 13.8 to 17.8 by axis. Of three sites it is on the one that is lowest at a charge of 0, by 0.02 and 0.21 eV in PBEsol. Its other charges were started only there, and on another site its levels may differ. Of the six sites that La has, only three were calculated.", "The band edges are HSE06's, by our DFT code, 8.3 eV apart. Aligned by the mean electrostatic potential, HSE06's valence-band top lies 1.00 eV below r²SCAN's, and its conduction-band bottom 0.62 eV above r²SCAN's, whose gap is 6.66 eV with the supercell's settings. Unless it is said below, a deep level stays put while those edges move, so its depth changes by that edge's shift.", "The defect's levels aren't settled, since at a charge of +2 a run didn't finish or didn't settle, and at a charge of −2, −3 and −4 the whole cell rearranged. Started from the same rearrangement, the perfect supercell gains nothing that matters in PBEsol, so the rearrangement is the defect's own, and reaches too far for this cell.", "The study goes on without counting those runs of the defect, so none of the numbers below is settled. That leaves no calculated state at a charge of +2, −3 and −4, though one there may be stable. It may lie far lower, so any formation energy below may be far too high, and any charge beyond those that were calculated is a guess. As the Fermi level rises through the gap, the defect's charge goes from +1 to 0, then −1, then −2. (+1/0) lies 1.21 eV above the valence-band top and 7.07 eV below the conduction-band bottom: its hole traps itself on a pair of F that were 2.66 Å apart. That comes from the closed shell's own orbital, counted from the band edge, which avoids the self-interaction that spreads such a carrier. This level moves with that edge, so HSE06's shift is no part of its depth. This study doesn't try the perfect crystal, which may trap a hole as deeply by itself. (0/−1) lies 7.53 eV above the valence-band top and 0.75 eV below the conduction-band bottom. (−1/−2) lies 7.70 eV above the valence-band top and 0.58 eV below the conduction-band bottom.", "At a charge of 0, it has 8 F at 2.26 to 2.32 Å, where La had 8 F at 2.38 to 2.46 Å. At a charge of −1, with one unpaired electron and 79% of the atoms' spin on two La and one Dy, it has 8 F at 2.27 to 2.35 Å, where La had 8 F at 2.38 to 2.46 Å. At a charge of −2, it has 8 F at 2.29 to 2.60 Å, where La had 8 F at 2.38 to 2.46 Å, and lies 0.3 Å off the site. At a charge of +1 the defect has the trapped hole. It is shared by two F, which close from 2.66 to 1.97 Å and hold 53% and 43% of its orbital.", "Formation energy, not settled: 0.09 eV with the Fermi level in mid-gap (−1.12 eV at the valence-band top and −1.24 eV at the conduction-band bottom), under the conditions of growth that favour the defect most, with chemical potentials, counted from the elements at 0 K, of −15.07 eV for Dy and −14.76 eV for La, in equilibrium with solid Ba₄Dy₃F₁₇ (structure by analogy). Where the energy is below zero, the defect would form until it had moved the Fermi level.", "At a charge of +1 the defect can capture an electron from the conduction-band bottom, which frees 7.07 eV. Its luminescence isn't settled, since its levels aren't, so these numbers are only for information. The atoms then move, by 5.9 amu^½ Å in mass-weighted distance, and give 2.67 eV to phonons, so the emission peaks at 4.39 eV. Of that relaxation, 0.69 eV is the correction for the cell's size, mostly for the ions' polarisation beyond it. The motion and its forces are only those within the cell. By the forces that set off that motion, the phonons' mean energy is 51 meV, and so the Huang–Rhys factor is 53. That makes the band 0.87 eV wide at half its height in the cold, and 1.00 eV at 300 K. The two states' parabolas cross 1.8 eV up, which is the classical barrier to capture without light. Any error in HSE06's gap passes into these energies.", "At a charge of +2, −2, −3 and −4 at least one starting structure didn't settle, or rearranged the whole cell, and is left out. The 4f electrons of Dy are held in the core, so any band edge, level or trapping that they would bring is left out. Much of the conduction-band bottom lies on La, whose 4f levels r²SCAN misplaces, so the defect's levels are less sure than usual.", "These further numbers aren't settled. States at a charge of −2, −3 and −4 aren't counted, since the whole cell rearranged. If they are counted, then by r²SCAN's own states, at 0, −1, −2, −3 and −4, without the trapped one, (0/−2) lies 1.09 eV below the conduction-band bottom, (−2/−3) lies 0.10 eV below the conduction-band bottom and the uncounted state at a charge of −4 misses being stable by 0.00 eV."]}, "run_times": {"this_property": ["Our DFT code, r²SCAN single point (48 atoms, 12 k-points): 8 s on 16 vCPUs (AMD EPYC).", "Our DFT code, HSE06 single point with band energies (48 atoms, 8 k-points, bands at 1 k-point): 7.0 min on 32 vCPUs (Intel Xeon).", "Our DFT code, r²SCAN single point with band energies (48 atoms, 3×3×3 k-mesh, bands at 4 k-points): 21 s on 16 vCPUs (Intel Xeon).", "Our DFT code, r²SCAN DFPT Γ-point phonons, permittivity and Born charges with their ground state (48 atoms, 12 k-points, further k-points of its own for the field's response): 6.0 min on 16 vCPUs (Intel Xeon).", "pydefect, finite-size charge corrections, 32 runs: 2 to 4 s each on 4 vCPUs, summing to 78 s.", "Its runs, timed or not, include those on the perfect crystal, and any on an element, but not those behind its hull of competing phases."]}}